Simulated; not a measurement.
{"formula": "Rb3Ba2NpSe6", "space_group": "C2/m", "property": "magnetic ordering temperature, exchange couplings and magnons", "method": {"name": "r²SCAN+rVV10 fit to collinear orders' energies, with a classical Monte Carlo", "program": "The DFT code and UppASD 6.0.2", "known_error": "Our tests had too few crystals with such spins to give its error."}, "notes": ["These values belong to the calculated collinear order, which may well not be the real one, and another order would have others.", "The couplings are from the energies of collinear orders, with the relaxed crystal held. 10 runs were made, in cells of up to 24 atoms. The k-meshes have 24 to 32 points. The order's distortion, which is averaged out of the structure, is left out of these runs too. It lowers the calculated order, so the model can understate that order's stability and its ordering temperature.", "The Curie–Weiss temperature is much rougher than an ordering temperature, and can have the wrong sign where couplings compete.", "With the same couplings, quantum spins S would have mean-field and Curie–Weiss temperatures (S + 1)/S times as large as these classical ones.", "The remaining notes are on the crystal's structure and ground state.", "A partly filled 5f shell has several states in r²SCAN, and a calculation can end in one that is up to 0.1 eV per atom above the lowest, with another gap and another ranking of the magnetic orders.", "The ground state's moments on neptunium are the spins alone, without the orbital moments that spin–orbit coupling brings. The real moments on neptunium, and their order, may be quite different, or they may vanish.", "r²SCAN puts the filled 5f levels of neptunium too high and the empty ones too low, so the real gap may be much wider than r²SCAN's.", "r²SCAN+rVV10 can choose the wrong magnetic order, or give one to a crystal that really has none."], "caution": "Some of these results are doubtful; see the notes after them.", "structure": {"cell": {"a": 7.907, "b": 13.716, "c": 8.228, "beta": 109.01}, "sites": [["Rb", "2a", 0, 0, 0], ["Rb", "4g", 0, 0.326, 0], ["Ba", "4h", 0, 0.1662, 0.5], ["Np", "2d", 0, 0.5, 0.5], ["Se", "4i", 0.2827, 0, 0.7065], ["Se", "8j", 0.214, 0.3541, 0.7059]], "relaxed_in": "r²SCAN+rVV10", "starting_structure": "a calculated one from the Alexandria database"}, "values": {"neel_temperature_K": null}, "ground_state": {"method": "r²SCAN+rVV10", "program": "dft", "energy_above_hull_meV_per_atom": 31, "magnetic_order": "antiferromagnetic"}, "notes_on_the_results": {"notes": ["Because of the f moments of Np, none of the figures below is given as a value.", "They are fitted to E = −Σ J e·e over pairs of unit vectors, so a positive J favours parallel spins. There are 4 couplings, out to 9.4 Å, which take in those of longer bonds. Of the couplings, 1 is too small to tell from none, and taken as none. The fit misses the energies by 0.09 meV per spin, where those energies span 22 meV per spin. The spins are Np 2.0 μB, as their shares of the net moment when all are parallel. Spin–orbit coupling is left out, and the functional describes the f moments of Np badly, so what follows may be far from the truth.", "The chief couplings in meV, each with the first atom's number of such neighbours and how their spins lie: Np–Np −10.1 (2 at 7.91 Å, opposed), −0.9 (4 at 7.91 Å, half opposed), −0.10 (2 at 9.37 Å, opposed).", "All of one atom's couplings add up to: Np +20.3 meV. In such a sum each counts as positive where it favours this order. In the model, parallel spins lie 22 meV per spin above this order, with the structure held.", "Cooled in UppASD, the model ends in a spiral or canted state, 0.03 meV per spin below this order. That gain is 0.3% of the cooled state's energy. In that state the Np–Np pairs at 7.91 Å that are opposed in this order have a mean cosine of −0.53, and the Np–Np pairs at 7.91 Å that are parallel in this order have a mean cosine of 0.00. The gain is under twice what the fit misses its own energies by, so it doesn't show which state is really lower.", "In a classical Monte Carlo (UppASD) the cooled state orders at 11 K, against 79 K in mean field. That state isn't the collinear order that was calculated. In two directions or three the order has next to no stiffness against a slow twist, since its couplings are weak there, or cancel. The Monte Carlo's figure then rests on what little holds the order together, and on the shape of the sample that was simulated, so it isn't given as a value. Whether and where the real crystal orders would also depend on quantum fluctuations and on the anisotropy, which is left out. The Curie–Weiss temperature is −92 K for these classical spins.", "The remaining notes are on the crystal's structure and ground state.", "In its magnetic order, a distortion strains the crystal by up to 0.4% and shifts atoms by up to 0.01 Å, which is averaged out in the structure that is given."]}, "run_times": {"this_property": ["r²SCAN+rVV10 single point, 10 runs (24 atoms, spin-polarised): from 2.1 min (30 k-points) to 5.5 min (24 k-points) on 16 vCPUs (Intel Xeon), summing to 31 min.", "UppASD, classical Heisenberg Monte Carlo temperature scan with the model's ground state and spin waves (2 spins and 8 couplings per cell, supercells of some thousands of spins): 47 s on 16 vCPUs (AMD EPYC).", "Together these used 8.5 vCPU-hours."]}}